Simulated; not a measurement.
{"formula": "Ba2ScGaO5", "space_group": "Imma", "property": "Seebeck coefficient against doping and temperature", "of": {"carriers": "holes"}, "method": {"name": "Boltzmann equation at a constant relaxation time, on r²SCAN's bands with spin–orbit coupling", "program": "The DFT code and BoltzTraP2 26.3.1", "known_error": "In our only tests with gaps over 1 eV in r²SCAN, on three oxides and TiCoSb, whose gaps reach 2.2 eV, it fell short of all 14 measured coefficients, typically by a third."}, "notes": ["BoltzTraP2 interpolated the bands from 132 k-points that symmetry leaves distinct, and misses further points near the edges by about 1 meV.", "Each mass is that of one parabolic band with as many holes and the same conductivity or Seebeck coefficient.", "While one sign of carrier conducts, the coefficient depends on how the relaxation time changes with energy, and not on its length. The second set of values has scattering in proportion to the density of states, which in doped crystals missed measurements by more, nearly always falling short, and sometimes had the wrong sign.", "The highest power factor is sought among the dopings of 10¹⁷ to 10²¹ per cm³ that give the coefficient the carriers' own sign, and leave the Fermi level within 0.5 eV of the gap.", "Doping only moves the Fermi level in the static crystal's bands, which is crude at 10²¹ per cm³. Phonon drag and polarons are left out, and whether the crystal can be so doped or so heated isn't calculated.", "The remaining notes are on the crystal's structure and ground state.", "The gap in r²SCAN is typically 20 to 30% too narrow, by our tests."], "caution": "Some of these results are doubtful; see the notes after them.", "values": {"net_doping_per_cm3": [1e+18, 1e+19, 1e+20, 1e+21], "seebeck_coefficient_microvolt_per_K": {"300 K": [596, 398, 208, 78], "600 K": [699, 501, 306, 135], "900 K": [756, 558, 361, 174]}, "seebeck_coefficient_with_scattering_by_density_of_states_microvolt_per_K": {"300 K": [547, 349, 151, 28], "600 K": [629, 430, 234, 67], "900 K": [686, 488, 291, 107]}, "seebeck_coefficient_by_axis_microvolt_per_K": {"a": {"300 K": [594, 396, 205, 76], "600 K": [696, 498, 303, 132], "900 K": [752, 553, 356, 170]}, "b": {"300 K": [694, 501, 324, 166], "600 K": [990, 794, 598, 410], "900 K": [1049, 851, 652, 442]}, "c": {"300 K": [599, 402, 212, 81], "600 K": [705, 507, 312, 140], "900 K": [761, 563, 366, 178]}}, "conductivity_over_relaxation_time_1e18_per_ohm_m_s": {"300 K": [0.023, 0.23, 2.1, 15], "600 K": [0.016, 0.16, 1.6, 13], "900 K": [0.012, 0.12, 1.2, 10]}, "conductivity_over_relaxation_time_by_axis_1e18_per_ohm_m_s": {"a": {"300 K": [0.048, 0.48, 4.5, 30], "600 K": [0.034, 0.34, 3.3, 26], "900 K": [0.024, 0.24, 2.4, 20]}, "b": {"300 K": [1.9e-05, 0.00019, 0.002, 0.036], "600 K": [6e-05, 0.0006, 0.0063, 0.096], "900 K": [0.00019, 0.0019, 0.019, 0.24]}, "c": {"300 K": [0.02, 0.2, 1.9, 14], "600 K": [0.015, 0.15, 1.5, 12], "900 K": [0.012, 0.12, 1.1, 9.9]}}, "fermi_level_below_the_valence_band_top_eV": {"300 K": [-0.12, -0.06, 0.0, 0.11], "600 K": [-0.31, -0.19, -0.06, 0.09], "900 K": [-0.52, -0.34, -0.16, 0.04]}, "conductivity_mass_in_electron_masses": {"300 K": [1.2, 1.2, 1.3, 1.9], "600 K": [1.7, 1.7, 1.8, 2.2], "900 K": [2.3, 2.3, 2.4, 2.8]}, "seebeck_mass_in_electron_masses": {"300 K": [2.2, 2.2, 2.2, 2.7], "600 K": [2.5, 2.5, 2.5, 2.6], "900 K": [2.6, 2.6, 2.6, 2.6]}, "highest_power_factor_over_relaxation_time_1e10_W_per_m_K2_s": {"300 K": 10, "600 K": 24, "900 K": 31}, "doping_at_that_power_factor_per_cm3": {"300 K": 3e+20, "600 K": 7e+20, "900 K": 1e+21}, "seebeck_coefficient_at_that_power_factor_microvolt_per_K": {"300 K": 136, "600 K": 160, "900 K": 177}, "gap_of_these_bands_eV": 3.4}, "structure": {"cell": {"a": 5.903, "b": 15.39, "c": 6.053}, "sites": [["Ba", "8h", 0, 0.1185, 0.5038], ["Sc", "4a", 0, 0, 0], ["Ga", "4e", 0, 0.25, 0.0629], ["O", "4c", 0.25, 0.25, 0.25], ["O", "8g", 0.25, 0.0099, 0.25], ["O", "8h", 0, 0.1426, 0.9369]], "relaxed_in": "r²SCAN", "starting_structure": "a guess, made by putting other elements into another crystal's structure, and relaxing or resizing it with learned potentials"}, "ground_state": {"method": "r²SCAN", "program": "dft", "energy_above_hull_meV_per_atom": 11, "magnetic_order": "none"}, "notes_on_the_results": {"notes": ["The bands have a gap of 3.40 eV, against a gap of 3.40 eV without spin–orbit coupling.", "Within 0.3 eV of their top, the valence bands have maxima at Γ (one valley), at the zone-boundary point k = (0, 1, 0) (one valley, 0.07 eV lower) and at Γ (one valley, 0.17 eV lower). Here k is in the reciprocal axes of the conventional cell. Valleys with a barrier of under 15 meV between them count as one.", "The values without an axis are for grains of all orientations side by side. It can conduct under 5% as well along b as it does at best, so the coefficient there is of little use.", "The remaining notes are on the crystal's structure and ground state.", "The crystal lies 11 meV per atom above another structure of this formula, one from our own calculations in space group Cmcm."]}, "run_times": {"this_property": ["r²SCAN+SOC single point with band energies, 3 runs (18 atoms, 32 k-points): from 21 s (bands at 48 k-points) to 31 s (bands at 80 k-points) on 16 vCPUs (Intel Xeon), summing to 81 s.", "BoltzTraP2, band interpolation and Boltzmann transport (18 atoms, 13 bands, 132 irreducible k-points): 4 s on 4 vCPUs (AMD EPYC).", "BoltzTraP2, band interpolation and search for valleys (18 atoms, 13 bands, 132 irreducible k-points): 2 s on 4 vCPUs (AMD EPYC).", "Together these used 22 vCPU-minutes."]}}